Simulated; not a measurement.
{"formula": "Ba6Ag2N", "space_group": "P2_1/c", "property": "surface energy and work function", "of": {"face": "(0 1 0)", "terminations": ["Ba, with Ag at 0.63 Å beneath it as cut", "Ba, with Ba at 0.62 Å beneath it as cut"]}, "method": {"name": "r²SCAN on a slab", "program": "dft", "known_error": "In our r²SCAN tests on four faces of Fe and Ni, work functions were 0.25 to 1.0 eV too low, and Fe's mean surface energy matched measurement; other magnets' are untested."}, "notes": ["The slab was started in the crystal's magnetic order, and no other was tried at the face.", "The surface stress is rough: in our test on one face of a metal, it went from 0.8 to 1.9 N/m with the mesh and the thickness.", "The cut breaks 8.1 Ba–Ag (3.42 to 3.84 Å) and 1.2 Ba–N (2.81 Å) bonds per nm², for the two new faces together.", "The slab's two sides differ, so its energy and stress are their means, and any pair of numbers is in the order of the terminations.", "The slab is bare and stoichiometric. A learned potential (PET-OMat) chose its cut and starting positions, from which r²SCAN relaxed it, with its middle held. A reconstruction may have been missed, and no other thickness was tried.", "The remaining notes are on the crystal's structure and ground state.", "r²SCAN can give a metal moments that are too large, or that the real one lacks, and can choose the wrong order."], "caution": "Some of these results are doubtful; see the notes after them.", "structure": {"cell": {"a": 7.83, "b": 8.474, "c": 13.491, "beta": 124.76}, "sites": [["Ba", "4e", 0.1291, 0.0259, 0.2345], ["Ba", "4e", 0.2165, 0.7131, 0.0522], ["Ba", "4e", 0.3444, 0.1681, 0.0532], ["Ag", "4e", 0.2854, 0.0932, 0.748], ["N", "2a", 0, 0, 0]], "relaxed_in": "r²SCAN", "starting_structure": "a calculated one from the Alexandria database", "slab": {"atoms": 36, "thickness_A": 16.9, "surface_cell": {"a": 7.83, "b": 11.08, "gamma": 90.7}}}, "values": {"mean_surface_energy_J_per_m2": 0.39, "work_function_eV": [2.34, 2.41], "mean_tensile_surface_stress_averaged_over_directions_N_per_m": 0.3, "outer_atoms_move_out_from_slab_middle_A": [{"Ba": -0.26}, {"Ba": -0.06}]}, "ground_state": {"method": "r²SCAN", "program": "dft", "energy_above_hull_meV_per_atom": 14, "magnetic_order": "ferromagnetic", "kind_of_order_is_decided_in_this_method": false}, "notes_on_the_results": {"notes": ["Relaxing moves Ag atoms by up to 2.1 Å, so the values are of a face that has rearranged, and may no longer end as it was cut.", "The atoms of so soft a crystal can stay where the learned potential left them, with forces under the limit, so the outer atoms' moves are unsure.", "Another cut of this face gives 0.46 J/m², as the mean of its two sides.", "The remaining notes are on the crystal's structure and ground state.", "The magnetic order is undecided, since a rougher run with opposed spins, which are slight within the atomic spheres, ended near or below parallel spins and wasn't followed up.", "A distortion to a lower symmetry shifts atoms by up to 0.03 Å, which is averaged out in the structure that is given."]}, "run_times": {"this_property": ["The learned potential PET-OMat, first guess at the structure, which DFT may not use (18 atoms): 9 s on 4 vCPUs (AMD EPYC).", "The learned potential PET-OMat, screening and relaxations of candidate slabs, 3 runs (at most 96 atoms): from 70 s (1 face) to 6.4 min (13 faces) on 16 vCPUs (AMD EPYC), summing to 9.0 min.", "r²SCAN relaxation in a fixed cell, 5 runs (spin-polarised, cell with vacuum): from 15 min (18 atoms, 25 k-points, 6 steps) to 39 min (36 atoms, 15 k-points, 6 steps) on 16 vCPUs (Intel Xeon), summing to 2.3 h.", "r²SCAN single point, 9 runs (spin-polarised): from 3.2 min (18 atoms, 49 k-points, cell with vacuum) to 24 min (36 atoms, 35 k-points, cell with vacuum) on 16 vCPUs, summing to 92 min.", "Together these used 64 vCPU-hours.", "These runs were for 5 cuts of its faces together."]}}